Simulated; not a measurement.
{"material": "amorphous Ta₀.₉Si₀.₁O₂.₄₅ on Si", "family": "amorphous insulators on silicon, germanium and other cubic channels", "design": {"channel": "Si", "host": "Ta", "guest": "Si", "share": 0.1, "nitrogen": 0}, "what": "one periodic stack of amorphous Ta₀.₉Si₀.₁O₂.₄₅ and Si(001), with two interfaces", "formula": "Ta28O92Si91", "method": "A stack is periodic, with two abrupt interfaces on Si(001), and has no native oxide, interlayer, hydrogen or fixed charge. The insulator has just enough extra anions to take the electrons of the faces' cut bonds. The insulator was melted and quenched between the faces by the learned potential PET-MAD, with every mass set to 25 u, under restraints that keep the channel whole, its back bonds free of anions, the anions apart and the film unpolarised. Then r²SCAN relaxed it for up to about eight steps at one k-point, with the channel's inner planes held, and lined up the two sides by the potentials at their atoms. The insulator's edges are medians over 6 cells of the glass alone, which PET-MAD quenched and r²SCAN relaxed. They are from PBE0 with 1/ε∞ of exact exchange, in one snapshot of PET-MAD's zero-point and 300 K vibrations. The channel's edges are HSE06's at r²SCAN's lattice, with the valence edge raised as spin–orbit coupling raises r²SCAN's. The code is our DFT code, but for the channel's lattice and spin–orbit shift and the glass's ε∞, which are VASP's.", "check_against_measurements": {"summary": "This method failed its check, against internal photoemission from one group on 12 channels and photoemission from seven groups on silicon. Between channels, a change in the insulator's conduction edge over the channel's valence edge was 0.68 eV off (root mean square), where 0.5 was allowed and predicting no change gives 0.70. A change of insulator was 0.69 eV off for electrons, against 0.64, and 0.87 for holes, against 0.92. Without silica, both were about twice as far off as predicting no change. Against internal photoemission, the conduction edges of insulators other than silica lay 0.5 eV too low on silicon, on average, and 0.5 eV too high on germanium. Barriers for holes were 0.7 eV too high on average, and Al₂O₃'s and HfO₂'s on silicon 0.9 to 2.3 eV too high. Nine of the alloy channels weren't compared, SiGe among them. The channel's gap, which the barrier for electrons subtracts, is unchecked, as are the density, the permittivity and the bonds.", "properties": {}}, "caveats": ["The potential feels no long-range field, and it sets where the ions near the interface end up, and so the interface's dipole. Melting eight pairs again in r²SCAN moved their mean barriers by up to 0.7 eV, and the standard errors leave that out.", "A stack has a gap if r²SCAN gives it over 0.3 eV at its one k-point. The others are averaged in, and the mean is unsound if they are the majority.", "By our own rule, a cell is partly crystallised if its cations' strongest Bragg peak is over half a perfect crystal's. Glassy ones have 0.15 to 0.4 of it, and some lie between.", "The hybrid's gaps of these glasses can miss those of real films by about 2 eV either way. Silica's is 9.9 eV against a measured 8.9 (Afanas'ev and Stesmans, 2000)."], "against_photoemission": "This very pair wasn't compared. In the check's Ta₂O₅ on Si, the barrier for holes is 0.53 eV above one group's measured value. This design may miss by another amount.", "this_stack": {"electron_barrier_ev": 0.807, "hole_barrier_ev": 3.865, "r2scan_gap_at_one_k_point_ev": 1.004}, "mean_of_all_stacks": {"electron_barrier_ev": 0.642, "hole_barrier_ev": 4.029, "percent_with_a_gap": 90.0}, "partly_crystallised": false, "strongest_bragg_peak_of_the_cations": 0.314, "mean_atom_of_the_channel_faces": {"bonds_to_insulator_anions": 2.0, "bonds_to_insulator_cations": 0.0, "bonds_along_the_face": 0.0, "share_with_under_four_bonds": 0.0}, "largest_force_left_ev_angstrom": 0.099, "quench_ps": 13.8, "structure_from_learned_potential": {"lattice_angstrom": [[10.88, 0.0, 0.0], [0.0, 10.88, 0.0], [0.0, 0.0, 31.018]], "sites_fractional": [["Si", 0.9719, 0.9735, 0.4346], ["Si", 0.2668, 0.2647, 0.4403], ["Si", 0.0097, 0.5282, 0.4422], ["Si", 0.22, 0.7281, 0.4364], ["Si", 0.5133, 0.0182, 0.437], ["Si", 0.7251, 0.2202, 0.4448], ["Si", 0.4558, 0.4865, 0.441], ["Si", 0.7778, 0.7607, 0.4383], ["Si", 0.1161, 0.3734, 0.3999], ["Si", 0.3724, 0.1266, 0.394], ["Si", 0.1179, 0.8709, 0.3923], ["Si", 0.3617, 0.6212, 0.3926], ["Si", 0.622, 0.3793, 0.4029], ["Si", 0.8646, 0.1227, 0.3953], ["Si", 0.6225, 0.8673, 0.3977], ["Si", 0.8782, 0.6249, 0.3921], ["Si", 0.9961, 0.2485, 0.3532], ["Si", 0.248, 0.9989, 0.3512], ["Si", 0.9987, 0.7482, 0.3481], ["Si", 0.2402, 0.4922, 0.3508], ["Si", 0.5028, 0.2544, 0.3528], ["Si", 0.7439, 0.995, 0.3513], ["Si", 0.4969, 0.7466, 0.3521], ["Si", 0.7455, 0.496, 0.3533], ["Si", 0.125, 0.125, 0.3069], ["Si", 0.375, 0.375, 0.3069], ["Si", 0.125, 0.625, 0.3069], ["Si", 0.375, 0.875, 0.3069], ["Si", 0.625, 0.125, 0.3069], ["Si", 0.875, 0.375, 0.3069], ["Si", 0.625, 0.625, 0.3069], ["Si", 0.875, 0.875, 0.3069], ["Si", 0.0, 0.0, 0.2631], ["Si", 0.25, 0.25, 0.2631], ["Si", 0.0, 0.5, 0.2631], ["Si", 0.25, 0.75, 0.2631], ["Si", 0.5, 0.0, 0.2631], ["Si", 0.75, 0.25, 0.2631], ["Si", 0.5, 0.5, 0.2631], ["Si", 0.75, 0.75, 0.2631], ["Si", 0.125, 0.375, 0.2192], ["Si", 0.375, 0.125, 0.2192], ["Si", 0.125, 0.875, 0.2192], ["Si", 0.375, 0.625, 0.2192], ["Si", 0.625, 0.375, 0.2192], ["Si", 0.875, 0.125, 0.2192], ["Si", 0.625, 0.875, 0.2192], ["Si", 0.875, 0.625, 0.2192], ["Si", 0.0, 0.25, 0.1754], ["Si", 0.25, 0.0, 0.1754], ["Si", 0.0, 0.75, 0.1754], ["Si", 0.25, 0.5, 0.1754], ["Si", 0.5, 0.25, 0.1754], ["Si", 0.75, 0.0, 0.1754], ["Si", 0.5, 0.75, 0.1754], ["Si", 0.75, 0.5, 0.1754], ["Si", 0.125, 0.125, 0.1315], ["Si", 0.375, 0.375, 0.1315], ["Si", 0.125, 0.625, 0.1315], ["Si", 0.375, 0.875, 0.1315], ["Si", 0.625, 0.125, 0.1315], ["Si", 0.875, 0.375, 0.1315], ["Si", 0.625, 0.625, 0.1315], ["Si", 0.875, 0.875, 0.1315], ["Si", 0.9982, 0.9999, 0.0883], ["Si", 0.2537, 0.2496, 0.0877], ["Si", 0.9993, 0.4974, 0.0876], ["Si", 0.2568, 0.7467, 0.0888], ["Si", 0.5009, 0.9977, 0.088], ["Si", 0.7499, 0.2556, 0.0883], ["Si", 0.4989, 0.4996, 0.0871], ["Si", 0.7556, 0.7492, 0.0877], ["Si", 0.1303, 0.3776, 0.0446], ["Si", 0.3778, 0.1221, 0.0439], ["Si", 0.1319, 0.8738, 0.0483], ["Si", 0.3793, 0.6264, 0.042], ["Si", 0.6272, 0.3791, 0.0431], ["Si", 0.8774, 0.1339, 0.0458], ["Si", 0.6341, 0.8795, 0.0452], ["Si", 0.8786, 0.623, 0.0429], ["Si", 0.0325, 0.2266, 0.0033], ["Si", 0.2337, 0.0109, 0.0021], ["Si", 0.0302, 0.733, 0.0052], ["Si", 0.2282, 0.5234, 0.0], ["Si", 0.5193, 0.2326, 0.0022], ["Si", 0.7311, 0.0351, 0.0032], ["Si", 0.5305, 0.737, 0.0025], ["Si", 0.7306, 0.5244, 0.9986], ["O", 0.4367, 0.9895, 0.7833], ["O", 0.5952, 0.7023, 0.638], ["O", 0.4075, 0.165, 0.6173], ["Ta", 0.4414, 0.6066, 0.6541], ["Si", 0.3891, 0.3973, 0.9305], ["Ta", 0.0087, 0.1583, 0.6671], ["O", 0.9313, 0.0658, 0.5489], ["O", 0.6494, 0.8371, 0.8091], ["Ta", 0.2289, 0.3255, 0.8338], ["O", 0.1191, 0.627, 0.4547], ["O", 0.8361, 0.2577, 0.7877], ["O", 0.0257, 0.4995, 0.6367], ["Ta", 0.5167, 0.9907, 0.7232], ["Ta", 0.1151, 0.5666, 0.6881], ["O", 0.6802, 0.9351, 0.6006], ["O", 0.548, 0.3343, 0.8134], ["O", 0.6164, 0.1189, 0.4512], ["Ta", 0.9726, 0.3248, 0.7508], ["O", 0.0867, 0.3488, 0.7983], ["O", 0.8561, 0.5755, 0.8434], ["O", 0.9966, 0.2785, 0.9557], ["O", 0.6741, 0.4396, 0.8722], ["O", 0.632, 0.0949, 0.7522], ["O", 0.3286, 0.7413, 0.8928], ["Ta", 0.1037, 0.127, 0.5228], ["O", 0.1897, 0.1725, 0.5752], ["O", 0.2073, 0.97, 0.5338], ["Ta", 0.9284, 0.9264, 0.9219], ["Ta", 0.6684, 0.2252, 0.7897], ["Ta", 0.8341, 0.4691, 0.8938], ["O", 0.6589, 0.1227, 0.8408], ["O", 0.0404, 0.0404, 0.4735], ["O", 0.9747, 0.8214, 0.9677], ["O", 0.1272, 0.114, 0.992], ["O", 0.4604, 0.5673, 0.4856], ["O", 0.4136, 0.6622, 0.7617], ["Ta", 0.8904, 0.4028, 0.6283], ["Ta", 0.7988, 0.5574, 0.5243], ["Ta", 0.9677, 0.821, 0.6847], ["O", 0.2874, 0.1855, 0.8107], ["O", 0.4541, 0.2928, 0.9597], ["O", 0.1266, 0.7486, 0.6564], ["Ta", 0.9679, 0.9243, 0.7839], ["O", 0.1764, 0.1881, 0.6568], ["Si", 0.0091, 0.2319, 0.9062], ["O", 0.1349, 0.2722, 0.8825], ["O", 0.8331, 0.6649, 0.5689], ["O", 0.5657, 0.0393, 0.6664], ["O", 0.0036, 0.2711, 0.5249], ["O", 0.8432, 0.4073, 0.5687], ["O", 0.1174, 0.8969, 0.7172], ["O", 0.7518, 0.6745, 0.4807], ["O", 0.8726, 0.871, 0.4528], ["O", 0.9286, 0.5001, 0.4859], ["O", 0.991, 0.0832, 0.9047], ["O", 0.2208, 0.2027, 0.4848], ["O", 0.4507, 0.5373, 0.5971], ["Ta", 0.3518, 0.8927, 0.5234], ["O", 0.7734, 0.2424, 0.494], ["O", 0.642, 0.4971, 0.533], ["O", 0.755, 0.4803, 0.6548], ["O", 0.3757, 0.7653, 0.6694], ["O", 0.3683, 0.3697, 0.4536], ["O", 0.1424, 0.5924, 0.8395], ["O", 0.6106, 0.7346, 0.5512], ["Ta", 0.6811, 0.9526, 0.8512], ["O", 0.9683, 0.6588, 0.7059], ["O", 0.1754, 0.6255, 0.7461], ["Ta", 0.2641, 0.6435, 0.7947], ["O", 0.6314, 0.633, 0.9883], ["O", 0.8494, 0.9871, 0.8186], ["O", 0.9707, 0.5752, 0.9112], ["O", 0.28, 0.5452, 0.6673], ["O", 0.5341, 0.521, 0.6934], ["O", 0.5394, 0.6183, 0.8298], ["Ta", 0.0008, 0.6677, 0.8589], ["O", 0.5425, 0.9243, 0.8848], ["O", 0.622, 0.1302, 0.9874], ["O", 0.8452, 0.7851, 0.6436], ["O", 0.4526, 0.9706, 0.4813], ["O", 0.4822, 0.8105, 0.9613], ["O", 0.3691, 0.7334, 0.5501], ["O", 0.8807, 0.8954, 0.7315], ["Ta", 0.5727, 0.7116, 0.7763], ["O", 0.2863, 0.7982, 0.4751], ["O", 0.901, 0.3131, 0.883], ["O", 0.2633, 0.8126, 0.8069], ["O", 0.3104, 0.9925, 0.8702], ["O", 0.0291, 0.8226, 0.8862], ["O", 0.2455, 0.9812, 0.6264], ["O", 0.1135, 0.0108, 0.799], ["O", 0.7906, 0.8747, 0.8905], ["Ta", 0.5088, 0.4642, 0.8536], ["O", 0.2724, 0.4526, 0.956], ["O", 0.9745, 0.998, 0.6563], ["O", 0.8094, 0.9982, 0.961], ["O", 0.46, 0.9773, 0.5662], ["O", 0.859, 0.4568, 0.7428], ["O", 0.778, 0.4706, 0.9526], ["Ta", 0.7041, 0.4727, 0.7142], ["O", 0.1293, 0.631, 0.9873], ["Ta", 0.5594, 0.0698, 0.604], ["Ta", 0.3866, 0.8771, 0.9141], ["Ta", 0.4963, 0.6117, 0.5437], ["O", 0.3641, 0.3424, 0.8816], ["O", 0.5709, 0.8314, 0.7283], ["Ta", 0.2457, 0.8794, 0.6749], ["O", 0.2755, 0.9506, 0.957], ["O", 0.6805, 0.1745, 0.5802], ["O", 0.8973, 0.3, 0.6832], ["O", 0.4806, 0.5049, 0.9142], ["O", 0.982, 0.7672, 0.8047], ["O", 0.332, 0.4747, 0.8163], ["O", 0.6466, 0.3287, 0.7352], ["Si", 0.2631, 0.1307, 0.6174], ["Ta", 0.7139, 0.7703, 0.6035], ["O", 0.3477, 0.9903, 0.7075], ["Ta", 0.2856, 0.9924, 0.8123], ["Ta", 0.8499, 0.2125, 0.5493], ["O", 0.0124, 0.1611, 0.7295], ["O", 0.6876, 0.6105, 0.7527], ["O", 0.9358, 0.2317, 0.612], ["O", 0.091, 0.4147, 0.7153]]}, "structure_after_r2scan": {"lattice_angstrom": [[10.88, 0.0, 0.0], [0.0, 10.88, 0.0], [0.0, 0.0, 31.018]], "sites_fractional": [["Si", 0.9717, 0.9729, 0.4323], ["Si", 0.2676, 0.2644, 0.4381], ["Si", 0.0109, 0.527, 0.4395], ["Si", 0.2198, 0.726, 0.4346], ["Si", 0.5145, 0.017, 0.4351], ["Si", 0.7237, 0.2187, 0.4421], ["Si", 0.457, 0.4842, 0.4386], ["Si", 0.7798, 0.7615, 0.4356], ["Si", 0.1157, 0.3717, 0.3991], ["Si", 0.3728, 0.1255, 0.3932], ["Si", 0.1196, 0.8714, 0.3919], ["Si", 0.3628, 0.6211, 0.3917], ["Si", 0.6232, 0.3792, 0.4021], ["Si", 0.8642, 0.1225, 0.3942], ["Si", 0.6225, 0.8664, 0.3968], ["Si", 0.8793, 0.6248, 0.3905], ["Si", 0.9959, 0.2478, 0.3522], ["Si", 0.2485, 0.9987, 0.3504], ["Si", 0.0004, 0.7493, 0.3475], ["Si", 0.24, 0.4918, 0.3504], ["Si", 0.5028, 0.254, 0.3522], ["Si", 0.7437, 0.9942, 0.3505], ["Si", 0.4969, 0.7464, 0.3512], ["Si", 0.746, 0.4961, 0.3523], ["Si", 0.125, 0.125, 0.3069], ["Si", 0.375, 0.375, 0.3069], ["Si", 0.125, 0.625, 0.3069], ["Si", 0.375, 0.875, 0.3069], ["Si", 0.625, 0.125, 0.3069], ["Si", 0.875, 0.375, 0.3069], ["Si", 0.625, 0.625, 0.3069], ["Si", 0.875, 0.875, 0.3069], ["Si", 0.0, 0.0, 0.2631], ["Si", 0.25, 0.25, 0.2631], ["Si", 0.0, 0.5, 0.2631], ["Si", 0.25, 0.75, 0.2631], ["Si", 0.5, 0.0, 0.2631], ["Si", 0.75, 0.25, 0.2631], ["Si", 0.5, 0.5, 0.2631], ["Si", 0.75, 0.75, 0.2631], ["Si", 0.125, 0.375, 0.2192], ["Si", 0.375, 0.125, 0.2192], ["Si", 0.125, 0.875, 0.2192], ["Si", 0.375, 0.625, 0.2192], ["Si", 0.625, 0.375, 0.2192], ["Si", 0.875, 0.125, 0.2192], ["Si", 0.625, 0.875, 0.2192], ["Si", 0.875, 0.625, 0.2192], ["Si", 0.0, 0.25, 0.1754], ["Si", 0.25, 0.0, 0.1754], ["Si", 0.0, 0.75, 0.1754], ["Si", 0.25, 0.5, 0.1754], ["Si", 0.5, 0.25, 0.1754], ["Si", 0.75, 0.0, 0.1754], ["Si", 0.5, 0.75, 0.1754], ["Si", 0.75, 0.5, 0.1754], ["Si", 0.125, 0.125, 0.1315], ["Si", 0.375, 0.375, 0.1315], ["Si", 0.125, 0.625, 0.1315], ["Si", 0.375, 0.875, 0.1315], ["Si", 0.625, 0.125, 0.1315], ["Si", 0.875, 0.375, 0.1315], ["Si", 0.625, 0.625, 0.1315], ["Si", 0.875, 0.875, 0.1315], ["Si", 0.9994, 0.9994, 0.0879], ["Si", 0.2539, 0.2493, 0.0872], ["Si", 0.9995, 0.4974, 0.0874], ["Si", 0.2559, 0.7476, 0.0884], ["Si", 0.5001, 0.9991, 0.0873], ["Si", 0.7504, 0.2555, 0.088], ["Si", 0.499, 0.4998, 0.0867], ["Si", 0.7537, 0.7512, 0.0873], ["Si", 0.1306, 0.3771, 0.0437], ["Si", 0.3773, 0.1233, 0.0421], ["Si", 0.1326, 0.8747, 0.0468], ["Si", 0.3788, 0.6277, 0.0415], ["Si", 0.6283, 0.3795, 0.0422], ["Si", 0.879, 0.1342, 0.0453], ["Si", 0.6326, 0.8814, 0.0437], ["Si", 0.8789, 0.6254, 0.0429], ["Si", 0.0337, 0.2258, 0.0021], ["Si", 0.2342, 0.0108, 0.9999], ["Si", 0.0299, 0.7332, 0.0043], ["Si", 0.2285, 0.5246, 0.9996], ["Si", 0.5209, 0.2341, 0.001], ["Si", 0.7317, 0.0376, 0.0027], ["Si", 0.5284, 0.738, 0.0015], ["Si", 0.7308, 0.5287, 0.999], ["O", 0.4329, 0.001, 0.7798], ["O", 0.5952, 0.7102, 0.6333], ["O", 0.4088, 0.166, 0.6154], ["Ta", 0.4454, 0.6101, 0.6504], ["Si", 0.3919, 0.4007, 0.9294], ["Ta", 0.0101, 0.1584, 0.6638], ["O", 0.9325, 0.0667, 0.5459], ["O", 0.6403, 0.8471, 0.8088], ["Ta", 0.2291, 0.3343, 0.8328], ["O", 0.1192, 0.6251, 0.4529], ["O", 0.8361, 0.2632, 0.7842], ["O", 0.0336, 0.4985, 0.6333], ["Ta", 0.5155, 0.9965, 0.7199], ["Ta", 0.1201, 0.5671, 0.685], ["O", 0.6861, 0.9388, 0.5949], ["O", 0.5436, 0.3378, 0.8106], ["O", 0.6155, 0.1181, 0.4509], ["Ta", 0.975, 0.3268, 0.7482], ["O", 0.0884, 0.3516, 0.7955], ["O", 0.8397, 0.6029, 0.8482], ["O", 0.9967, 0.2816, 0.9546], ["O", 0.6765, 0.4357, 0.8696], ["O", 0.6264, 0.1081, 0.748], ["O", 0.3376, 0.7471, 0.885], ["Ta", 0.1056, 0.125, 0.5203], ["O", 0.1907, 0.1725, 0.5732], ["O", 0.2089, 0.9699, 0.5319], ["Ta", 0.9317, 0.9331, 0.9221], ["Ta", 0.6669, 0.2338, 0.7867], ["Ta", 0.8345, 0.4756, 0.8937], ["O", 0.662, 0.13, 0.8376], ["O", 0.041, 0.0407, 0.4712], ["O", 0.9712, 0.8168, 0.9655], ["O", 0.1256, 0.1118, 0.9884], ["O", 0.4617, 0.5653, 0.4836], ["O", 0.4188, 0.6658, 0.7615], ["Ta", 0.8949, 0.4059, 0.6256], ["Ta", 0.8018, 0.5587, 0.5211], ["Ta", 0.9685, 0.8196, 0.6806], ["O", 0.2875, 0.1943, 0.8096], ["O", 0.4589, 0.2956, 0.9577], ["O", 0.1276, 0.7518, 0.653], ["Ta", 0.9704, 0.9284, 0.779], ["O", 0.178, 0.1883, 0.6546], ["Si", 0.0073, 0.2386, 0.9048], ["O", 0.1325, 0.2806, 0.8806], ["O", 0.8381, 0.6668, 0.5657], ["O", 0.5689, 0.0367, 0.6628], ["O", 0.0066, 0.2718, 0.5234], ["O", 0.8463, 0.4081, 0.5662], ["O", 0.117, 0.8964, 0.7155], ["O", 0.7528, 0.6741, 0.4779], ["O", 0.8736, 0.8709, 0.4514], ["O", 0.93, 0.4978, 0.4835], ["O", 0.9896, 0.0899, 0.902], ["O", 0.2219, 0.202, 0.4829], ["O", 0.4576, 0.534, 0.5949], ["Ta", 0.3524, 0.8896, 0.5213], ["O", 0.7766, 0.243, 0.4911], ["O", 0.6458, 0.4958, 0.5306], ["O", 0.763, 0.4883, 0.6526], ["O", 0.3766, 0.7681, 0.6668], ["O", 0.3687, 0.3688, 0.4518], ["O", 0.1352, 0.597, 0.8328], ["O", 0.6148, 0.7346, 0.5465], ["Ta", 0.6842, 0.9618, 0.85], ["O", 0.9705, 0.656, 0.7016], ["O", 0.1849, 0.6333, 0.7414], ["Ta", 0.2637, 0.6521, 0.7924], ["O", 0.6301, 0.6345, 0.9874], ["O", 0.8468, 0.9886, 0.8122], ["O", 0.9882, 0.563, 0.9054], ["O", 0.2835, 0.5474, 0.6628], ["O", 0.5392, 0.5302, 0.6905], ["O", 0.5518, 0.6179, 0.8273], ["Ta", 0.999, 0.6754, 0.8571], ["O", 0.5471, 0.9358, 0.885], ["O", 0.6237, 0.1321, 0.9853], ["O", 0.8456, 0.7868, 0.64], ["O", 0.4527, 0.9641, 0.4788], ["O", 0.4798, 0.8043, 0.9583], ["O", 0.3755, 0.7332, 0.5495], ["O", 0.8809, 0.8929, 0.7272], ["Ta", 0.5771, 0.7174, 0.7748], ["O", 0.2833, 0.793, 0.475], ["O", 0.8986, 0.3184, 0.8812], ["O", 0.2629, 0.8215, 0.8023], ["O", 0.313, 0.9959, 0.8677], ["O", 0.031, 0.8252, 0.8852], ["O", 0.2475, 0.9807, 0.6237], ["O", 0.1123, 0.0178, 0.7971], ["O", 0.7972, 0.8851, 0.8881], ["Ta", 0.5127, 0.4677, 0.8522], ["O", 0.2761, 0.4567, 0.9551], ["O", 0.9788, 0.9976, 0.6528], ["O", 0.8124, 0.0024, 0.9602], ["O", 0.4627, 0.9789, 0.5636], ["O", 0.865, 0.4619, 0.7408], ["O", 0.7814, 0.4825, 0.9516], ["Ta", 0.7113, 0.485, 0.7119], ["O", 0.1285, 0.6309, 0.9858], ["Ta", 0.5616, 0.0719, 0.6006], ["Ta", 0.3904, 0.8786, 0.9115], ["Ta", 0.5004, 0.6095, 0.541], ["O", 0.3647, 0.3464, 0.8804], ["O", 0.57, 0.8381, 0.7269], ["Ta", 0.2464, 0.881, 0.6728], ["O", 0.2767, 0.9504, 0.9543], ["O", 0.6811, 0.1785, 0.5773], ["O", 0.9047, 0.3061, 0.6806], ["O", 0.4833, 0.5084, 0.9124], ["O", 0.9838, 0.7734, 0.8014], ["O", 0.3324, 0.4835, 0.8157], ["O", 0.6503, 0.3432, 0.7336], ["Si", 0.2648, 0.1305, 0.6151], ["Ta", 0.716, 0.7739, 0.5985], ["O", 0.347, 0.9958, 0.704], ["Ta", 0.2845, 0.0025, 0.8102], ["Ta", 0.8524, 0.2144, 0.5461], ["O", 0.0095, 0.1613, 0.7265], ["O", 0.6972, 0.626, 0.7487], ["O", 0.9326, 0.2314, 0.6099], ["O", 0.0969, 0.4177, 0.7133]]}, "definitions": "The barrier for holes is the channel's valence edge less the insulator's, and that for electrons is the insulator's conduction edge less the channel's. By our own rule, the glass's valence edge passes over one filled level for every 20 anions, which in oxides usually puts it 0.2 to 0.7 eV under the highest, and with nitrogen can put it further. Its conduction edge passes over up to as many empty levels that are spread over fewer than ten atoms.", "run_times": ["r²SCAN and HSE06 on the channel's crystal in our DFT code (8 atoms): 26 s on 16 vCPUs (Intel Xeon).", "melt, quench and vibrations of the glass with PET-MAD, 6 runs (100 atoms): 1,555 to 1,980 s each on 4 vCPUs (AMD EPYC).", "r²SCAN relaxation of the glass in our DFT code, 6 runs (100 atoms): 198 to 371 s each on 16 vCPUs (AMD EPYC, Intel Xeon).", "levels of the glass in our DFT code, once with HSE06 and twice with dielectric-dependent PBE0, 6 runs (100 atoms): 230 to 503 s each on 16 vCPUs (AMD EPYC, Intel Xeon).", "melt and quench of the insulator on the channel with PET-MAD, 10 runs (211 atoms): 516 to 1,146 s each on 16 vCPUs (AMD EPYC, Intel Xeon).", "r²SCAN relaxation of the stack in our DFT code, 10 runs (211 atoms): 129 to 373 s each on 16 vCPUs (AMD EPYC, Intel Xeon)."]}